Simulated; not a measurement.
{"formula": "InAsF6", "space_group": "R-3", "property": "point defect", "of": {"defect": "interstitial H"}, "method": {"name": "r²SCAN supercell at one k-point, searched from several starting structures in PBEsol, corrected for its size, and set against HSE06's band edges", "program": "VASP 6.6.1, with our DFT code for the band edges and the permittivity, and pydefect 0.10.1 for the correction"}, "notes": ["Charges from +1 to −3 were calculated, in a supercell of 64 atoms whose images lie 10.0 Å apart. There, at one mean-value k-point, away from Γ, VASP relaxed 17 defect structures with PBEsol, and then, with r²SCAN, the best at each charge that the defect held. A relaxation stops, often at its first step in the second functional, once it is predicted to gain under 4 meV more in the first or 8 meV in the second, and that gain is counted. One that runs out of steps may have up to 50 meV left. The size correction (after Kumagai and Oba) uses a static permittivity of 14 to 29 by axis.", "Only its likeliest places were calculated, so a lower one may have been missed. Only the nearest neighbours are listed, so longer bonds may be left out.", "The remaining notes are on the crystal's structure and ground state.", "The gap of a halide in r²SCAN is typically 25 to 35% too narrow, by our tests."], "caution": "Some of these results are doubtful; see the notes after them.", "values": {"stable_charges": null, "transition_levels": null, "formation_energy_with_fermi_level_at_valence_band_top_eV": null, "formation_energy_with_fermi_level_in_mid_gap_eV": null}, "structure": {"cell": {"a": 7.447, "c": 7.561}, "sites": [["In", "3a", 0, 0, 0], ["As", "3b", 0, 0, 0.5], ["F", "18f", 0.0593, 0.2128, 0.6344]], "relaxed_in": "r²SCAN", "starting_structure": "a calculated one from the Materials Project"}, "ground_state": {"method": "r²SCAN", "program": "our DFT code", "energy_above_hull_meV_per_atom": 279, "magnetic_order": "none"}, "notes_on_the_results": {"notes": ["The band edges are HSE06's, by our DFT code, 4.8 eV apart. Aligned by the mean electrostatic potential, HSE06's valence-band top lies 0.35 eV below r²SCAN's, and its conduction-band bottom 0.50 eV above r²SCAN's, whose gap is 3.94 eV with the supercell's settings. Unless it is said below, a deep level stays put while those edges move, so its depth changes by that edge's shift.", "The defect's levels aren't settled, since at a charge of −2 and −3 the whole cell rearranged. Started from the same rearrangement, the perfect supercell gains nothing that matters in PBEsol, so the rearrangement is the defect's own, and reaches too far for this cell.", "The study goes on without counting those runs of the defect, so none of the numbers below is settled. As the Fermi level rises through the gap, the defect's charge goes from +1 to −1, then −3. (+1/−1) lies 1.81 eV above the valence-band top and 2.97 eV below the conduction-band bottom. It takes more than one electron at once (negative U), and there the charge 0 lies 0.16 eV higher. (−1/−3) lies 2.46 eV above the valence-band top and 2.32 eV below the conduction-band bottom. It takes more than one electron at once (negative U), and there the charge −2 lies 0.99 eV higher. A missing state could only deepen the donor level.", "At a charge of +1, it has 2 F at 1.13 to 1.18 Å. At a charge of −1, it has 1 F at 0.96 Å, and one F atom has moved 1.1 Å towards it. At a charge of −3, it has 2 F at 1.08 to 1.21 Å, and 3 F atoms have moved 0.9 to 1.1 Å off their sites.", "Formation energy, not settled: 0.74 eV with the Fermi level in mid-gap (−0.49 eV at the valence-band top and −6.29 eV at the conduction-band bottom), under the conditions of growth that favour the defect most, with a chemical potential, counted from the element at 0 K, of −0.71 eV for H, in equilibrium with H₂ gas at 1000 K and 1 bar. Steam and other gaseous compounds are counted only as solids at 0 K, so in a crystal that hydrogen reduces easily the true energy is higher. Where the energy is below zero, the defect would form until it had moved the Fermi level. From H₂ gas at 1000 K and 1 bar, whatever else that would form, H⁺ costs −0.49 eV with the Fermi level at the valence-band top.", "At a charge of +1 the defect can capture an electron from the conduction-band bottom, which frees 2.81 eV. Its luminescence isn't settled, since its levels aren't, so these numbers are only for information. The atoms then rearrange, by 20.3 amu^½ Å in mass-weighted distance, and give 2.56 eV to phonons, so the emission peaks at 0.26 eV. Of that relaxation, 0.49 eV is the correction for the cell's size, mostly for the ions' polarisation beyond it. The motion and its forces are only those within the cell. An atom moves by 1.5 Å or more, so that distance is too long if a like site lies nearer. By the forces that set off that motion, the phonons' mean energy is 31 meV, and so the Huang–Rhys factor is 83. That makes the band 0.66 eV wide at half its height in the cold, and 0.90 eV at 300 K. The two states' parabolas cross 0.01 eV up, which is the classical barrier to capture without light. Any error in HSE06's gap passes into these energies. This capture is at the level (+1/0), 1.97 eV above the valence-band top and 2.81 eV below the conduction-band bottom. That isn't among the levels above, since the state at a charge of 0 misses being stable by 0.16 eV where it comes nearest. In that state, with one unpaired electron and 67% of the atoms' spin on one In, it has 1 F at 0.97 Å, and one F atom has moved 1.2 Å towards it.", "At a charge of −1, −2 and −3 at least one starting structure didn't settle, or rearranged the whole cell, and is left out. In r²SCAN the lowest state at a charge of −1 came from the proton's own structure, and lies 0.22 eV below the best from the other starting structures.", "These further numbers aren't settled. States at a charge of −2 and −3 aren't counted, since the whole cell rearranged. If they are counted, then by r²SCAN's own states, at +1, 0, −1, −2 and −3, (−1/−3) lies 2.00 eV above the valence-band top, and the uncounted state at a charge of −2 misses being stable by 0.27 eV. The formation energy in mid-gap is then −0.04 eV, under the conditions of growth that favour the defect most."], "on_the_method": {"known_error": "This sort of defect wasn't checked systematically, but donors' levels deeper than 0.1 eV were 0.4 eV from measured ones on average, and anion vacancies' 0.6 eV; formation energies were 0.5 eV off for Schottky and Frenkel pairs, nearly all in halides, and a like calculation of neutral oxygen vacancies was 0.8 eV off."}}, "run_times": {"this_property": ["Our DFT code, r²SCAN single point, 2 runs (8 atoms): 5 s (81 k-points) and 8 s (320 k-points) on 4 vCPUs (AMD EPYC).", "Our DFT code, HSE06 single point with band energies (8 atoms, 54 k-points, bands at 2 k-points): 19 s on 16 vCPUs (AMD EPYC).", "Our DFT code, r²SCAN single point with band energies (8 atoms, 160 k-points, bands at 4 k-points): 5 s on 4 vCPUs (AMD EPYC).", "Our DFT code, r²SCAN DFPT Γ-point phonons, permittivity and Born charges with their ground state (8 atoms, 81 k-points, further k-points of its own for the field's response): 23 s on 16 vCPUs (AMD EPYC).", "pydefect, finite-size charge corrections, 23 runs: 2 to 4 s each on 4 vCPUs (AMD EPYC), summing to 52 s.", "Its runs, timed or not, include those on the perfect crystal, and any on an element, but not those behind its hull of competing phases."]}}